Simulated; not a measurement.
{"formula": "Y2Mg17Ru4", "space_group": "I-42m", "property": "Mössbauer parameters", "of": {"nucleus": "99Ru"}, "method": {"name": "r²SCAN", "program": "dft", "known_error": "In our tests its isomer shifts missed 11 measured ones by 0.06 mm/s on average, of a range of 1.9."}, "notes": ["The parameters are for atoms at rest. Velocities are for the γ ray of 89.4 keV. The coupling is eQVzz, for the excited level's tabulated quadrupole moment Q of +231 mb (Stone, IAEA, INDC(NDS)-0833, 2021).", "The isomer shift is against Ru metal, from the density at the nucleus by a straight line that is fitted to the measured shifts of 11 sites. Four of those are complex ions, which we calculated in salts of our own choice. We haven't compared this nucleus's calculated couplings with measured ones."], "structure": {"cell": {"a": 9.925, "c": 9.974}, "sites": [["Y", "4e", 0, 0, 0.3315], ["Mg", "2a", 0, 0, 0], ["Mg", "8g", 0.3072, 0, 0.5], ["Mg", "8i", 0.2164, 0.2164, 0.0692], ["Mg", "16j", 0.0492, 0.2957, 0.8112], ["Ru", "8i", 0.1821, 0.1821, 0.3333]], "relaxed_in": "r²SCAN", "starting_structure": "a guess, made by putting other elements into another crystal's structure, and relaxing or resizing it with learned potentials"}, "values": {"sites": {"Ru": {"isomer_shift_mm_per_s": -0.26, "quadrupole_coupling_mm_per_s": 0.9, "Vzz_1e21_V_per_m2": 11.7, "asymmetry": 0.12, "Vzz_axis": "towards a neighbouring Y"}}}, "ground_state": {"method": "r²SCAN", "program": "dft", "energy_above_hull_meV_per_atom": 76, "magnetic_order": "none"}, "notes_on_the_results": {"notes": ["By Löwdin's projections, Ru's d orbitals hold 8.19 electrons, and dxy + dx²−y² − (dxz + dyz)/2 − dz² is +0.06, with z along the axis of Vzz. These counts move charge from anions to cations, so they compare only between sites with like neighbours, and to about 0.03 electron. A positive imbalance makes Vzz more positive, but uneven p orbitals, which aren't counted, often outweigh it."]}, "run_times": {"this_property": ["r²SCAN single point with electric field gradients, 2 runs (23 atoms): 18 s (8×8×8 k-mesh) and 19 s (192 k-points) on 16 vCPUs.", "r²SCAN single point (23 atoms, 192 k-points): 39 s on 16 vCPUs (Intel Xeon).", "Together these used 20 vCPU-minutes."]}}